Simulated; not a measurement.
{"formula": "Sc2GaC", "space_group": "C2/c", "property": "plasma frequency and Fermi velocity", "method": {"name": "r²SCAN", "program": "The DFT code and BoltzTraP2 26.3.1", "known_error": "In our tests on 28 metals, its plasma frequencies missed the measured ones by 13% in the median and were mostly too high, most of all in the magnets Fe and FeSn, at 1.7 and 2.6 times the measured."}, "notes": ["BoltzTraP2 interpolated the bands from 8807 irreducible k-points. The sums over the Fermi surface are at 300 K, without spin–orbit coupling. The plasma frequency is Drude's, unscreened. All electrons are taken to have one mean free path λ, which isn't calculated. Correlations that make electrons heavier are left out."], "structure": {"cell": {"a": 9.893, "b": 5.711, "c": 15.02, "beta": 102.67}, "sites": [["Sc", "8f", 0.0541, 0.0829, 0.9136], ["Sc", "8f", 0.1111, 0.4159, 0.0835], ["Sc", "8f", 0.2225, 0.417, 0.4165], ["Ga", "4e", 0, 0.5431, 0.25], ["Ga", "8f", 0.1866, 0.1033, 0.2501], ["C", "4c", 0.25, 0.25, 0], ["C", "8f", 0.0825, 0.2473, 0.5]], "relaxed_in": "r²SCAN", "starting_structure": "a calculated one from the Open Quantum Materials Database"}, "values": {"plasma_frequency_eV": 3.2, "rms_fermi_velocity_1e5_m_per_s": 3.34, "resistivity_times_mean_free_path_1e-16_ohm_m2": 26.1, "lowest_plasma_frequency_eV": 0.61, "highest_plasma_frequency_eV": 3.91, "resistivity_times_mean_free_path_along_best_axis_1e-16_ohm_m2": 18.1, "resistivity_times_mean_free_path_along_worst_axis_1e-16_ohm_m2": 216}, "ground_state": {"method": "r²SCAN", "program": "dft", "energy_above_hull_meV_per_atom": 70, "magnetic_order": "none"}, "notes_on_the_results": {"notes": ["The plasma frequency is 3.91 eV along a, 3.90 along b and 0.61 normal to the ab plane, with a root mean square of 3.20. On their own k-mesh, these sums have 0.61 states per eV and atom at the Fermi level.", "The resistivity times λ is 18.1 × 10⁻¹⁶ Ω m² along b, 18.1 along a and 216 normal to the ab plane, with a harmonic mean of 26.1."]}, "run_times": {"this_property": ["r²SCAN single point with band energies, 30 runs (24 atoms, 120 k-points): from 41 s (bands at 320 k-points) to 5.2 min (bands at 587 k-points) on 16 vCPUs, summing to 64 min.", "BoltzTraP2, band interpolation and Boltzmann transport, 5 runs (24 atoms): from 4 s (11 bands, 57 irreducible k-points) to 44 s (12 bands, 2,913 irreducible k-points) on 4 vCPUs (AMD EPYC), summing to 66 s.", "BoltzTraP2, band interpolation and Boltzmann transport (24 atoms, 12 bands, 8,807 irreducible k-points): 2.9 min on 32 vCPUs (AMD EPYC).", "Together these used 19 vCPU-hours."]}}